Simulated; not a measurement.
{"formula": "Na2GaMoF8", "space_group": "Cmmm", "property": "band gap", "method": {"name": "HSE06, without phonons or spin–orbit coupling", "program": "dft", "known_error": "In our one test on a magnet of a 4d or 5d metal HSE06's gap was about 2 eV wider than the measured one, and in 44 magnetic insulators of 3d metals it missed by 0.7 eV on average."}, "notes": ["The least direct gap is taken within one spin.", "HSE06's band edges were sought on its k-mesh, at points where the ground state's bands lie at or near their edges, and where its own levels pointed to a narrower gap. So a place that symmetry doesn't fix is usually taken from those bands, and is only rough.", "Excitations within a partly filled d shell can absorb light far below this gap.", "An atomic sphere holds only a third to three quarters of a 4d or 5d ion's spin.", "Coordinates of k are in the reciprocal axes of the conventional cell.", "The remaining notes are on the crystal's structure and ground state.", "The gap in r²SCAN+U may be too narrow, but a U on Mo or W can also open a gap in a crystal that is really a metal.", "r²SCAN+U can choose the wrong magnetic order, or give one to a crystal that really has none."], "caution": "The crystal's structure or ground state is in some doubt; see the notes after the results.", "values": {"band_gap_eV": 3.65, "gap_type": "between opposite spins", "valence_top_at": "Γ", "conduction_bottom_at": "Γ", "least_direct_gap_eV": 4.29, "least_direct_gap_at": "near k = (0, 0.38, 0.5)", "sizes_of_the_largest_moments_within_atomic_spheres_μB": {"Mo": 1.69}}, "structure": {"cell": {"a": 6.929, "b": 7.147, "c": 6.398}, "sites": [["Na", "4k", 0, 0, 0.2415], ["Ga", "2b", 0.5, 0, 0], ["Mo", "2c", 0.5, 0, 0.5], ["F", "4g", 0.2363, 0, 0], ["F", "4h", 0.2088, 0, 0.5], ["F", "8n", 0, 0.3243, 0.2346]], "relaxed_in": "r²SCAN+U (U = 2.7 eV on Mo)", "starting_structure": "a calculated one from the Alexandria database"}, "ground_state": {"method": "r²SCAN+U", "program": "dft", "energy_above_hull_meV_per_atom": 25, "band_gap_eV": 3.84, "magnetic_order": "ferromagnetic", "kind_of_order_is_decided_in_this_method": false}, "notes_on_the_results": {"notes": ["The valence top is in the majority spin, and the conduction bottom in the other.", "The remaining notes are on the crystal's structure and ground state.", "The magnetic order is undecided, since the lowest states are too close to rank with confidence.", "The gap depends on the order: in r²SCAN+U and on the same k-points, another state, with opposed spins and no net moment, has a gap that is 0.11 eV wider."]}, "run_times": {"this_property": ["HSE06 single point with band energies (12 atoms, 32 k-points, bands at 3 k-points, spin-polarised): 11 s on 16 vCPUs (AMD EPYC).", "PBEsol+U single point (12 atoms, 3×3×3 k-mesh, spin-polarised): 4 s on 4 vCPUs (AMD EPYC).", "HSE06 single point (12 atoms, 32 k-points, spin-polarised): 17 s on 16 vCPUs (Intel Xeon).", "Together these used 7.7 vCPU-minutes."]}}